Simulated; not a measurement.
{"formula": "CuGaRhS4", "space_group": "P4_122", "property": "orbital make-up of the electronic states", "method": {"name": "r²SCAN, with Löwdin's projections of the states", "program": "our DFT code", "known_error": "In our tests on 61 crystals, our DFT code and VASP agreed within 0.05 eV on a centre and 1 point on a share nine times in ten, but another choice of orbitals often changes a share by 10 to 60% of itself, and typically moves a centre by 0.1 eV, or by 0.3 for an early metal's d and 0.7 for a metal's p."}, "notes": ["Our DFT code projects the states on free atoms' orbitals, made orthogonal by Löwdin's method, and our own script averages over energy, so counts and shares are approximate.", "A shell's centre is the mean energy of the middle 80% of its filled states, over all its element's atoms, and its marks are the means around their 10% and 90% points. Its count includes its share of the bonds, so a formally empty shell has one too.", "Energies are from the Fermi level, and states are counted down to −12 eV, or −17 for Ga 4s, Ga 4p and S 3p. A shell may have gaps between its marks, so its centre is a mean and needn't be a level. Weight in a distant band can pull a mark far out, and the centre too.", "Densities of states are of both spins, and are converged to about 5%, except beside narrow peaks and in dips. Those at the Fermi level are averaged over about 0.1 eV, so beside a steep edge they take in its tail.", "The rest of the states lies in shells that aren't named, such as most elements' outer s, or in no orbital, as between the atoms. Most metals' empty p shells aren't projected on, so their neighbours' counts and shares take in part of that weight."], "values": {"filled_shells": {"Cu 3d": {"electrons_per_atom": 9.6, "centre_eV": -2.26, "lower_mark_eV": -3.9, "upper_mark_eV": -0.8}, "Ga 4s": {"electrons_per_atom": 1.0, "centre_eV": -7.0, "lower_mark_eV": -14.1, "upper_mark_eV": -2.0}, "Ga 4p": {"electrons_per_atom": 1.7, "centre_eV": null, "lower_mark_eV": null, "upper_mark_eV": -1.4}, "Rh 4d": {"electrons_per_atom": 7.8, "centre_eV": -2.63, "lower_mark_eV": -5.2, "upper_mark_eV": -0.6}, "S 3p": {"electrons_per_atom": 4.5, "centre_eV": -3.27, "lower_mark_eV": -5.9, "upper_mark_eV": -0.6}}, "states_at_the_fermi_level_per_eV_per_atom": 0.88, "mean_states_per_eV_per_atom_in_ranges_from_the_fermi_level": {"−1.5 to 0 eV": 0.88, "−0.3 to 0 eV": 0.95, "0 to 0.3 eV": 0.47, "0 to 1.5 eV": 0.094}, "shares_at_the_fermi_level_percent": {"S 3p": 58, "Cu 3d": 19, "Rh 4d": 18, "Ga 4p": 2, "the rest": 3}, "states_at_the_fermi_level_per_eV_per_atom_of_its_element": {"Cu 3d": 1.17, "Ga 4s": 0.017, "Ga 4p": 0.11, "Rh 4d": 1.09, "S 3p": 0.9}}, "structure": {"cell": {"a": 7, "c": 9.919}, "sites": [["Cu", "4c", 0.2574, 0.2574, 0.375], ["Ga", "4a", 0, 0.2454, 0], ["Rh", "4b", 0.5, 0.2466, 0], ["S", "8d", 0.0141, 0.2573, 0.7526], ["S", "8d", 0.2559, 0.4822, 0.988]], "relaxed_in": "r²SCAN", "starting_structure": "a calculated one from the Open Quantum Materials Database"}, "ground_state": {"method": "r²SCAN", "program": "our DFT code", "energy_above_hull_meV_per_atom": 61, "magnetic_order": "none"}, "notes_on_the_results": {"notes": ["Part of Ga 4p lies far down, among the s bands, which pull its lower mark down to −13.7 eV, and can pull its centre too, which comes out at −7.29 eV, so neither is given as a value.", "Within 1.5 eV of the Fermi level the density of states, per eV and atom and averaged over about 0.1 eV, is highest (1.06) at −1.40 eV. Unaveraged, it is under 0.002, as in a gap or a very light band, from about +0.23 to +1.68 eV.", "The remaining notes are on the crystal's structure and ground state.", "The ground state's Fermi level lies about 0.2 eV below a gap of about 1.5 eV, with 4 holes between them for every 28 atoms."]}, "run_times": {"this_property": ["Our DFT code, r²SCAN single point with density of states (28 atoms, 100 k-points, 700-point k-mesh for the density of states): 91 s on 16 vCPUs (AMD EPYC)."]}}